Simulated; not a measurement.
{"formula": "Rb3CeSc2Se6", "space_group": "C2/m", "property": "magnetic ground state among collinear orders", "method": {"name": "r²SCAN+rVV10", "program": "dft", "known_error": "On compounds of Ce, Yb and the actinides in our tests, it told rightly whether a magnet has a net moment or is an antiferromagnet in 29 of 41, and gave moments to 30 of 43 that have no magnetic order. Its competing phases and elements may have used any of our builds. Put on one zero, their energies agreed within 0.13 meV per atom in nine of ten, but about one magnetic run in fifty ended in another state."}, "notes": ["The moments are spins alone, and a site's is that within a sphere whose radius is about 0.4 of its atom's shortest bond.", "r²SCAN leaves the 4f electron of trivalent Ce at the Fermi level, which can make an insulator a metal. A partly filled 4f shell has several states in r²SCAN, and a calculation can end in one that is up to 0.1 eV per atom above the lowest.", "Beside the open 4f shell of trivalent Ce, Eu or Yb, the gap in r²SCAN+rVV10 usually opens at the 4f levels, and was 4 to 8 times too narrow in our tests on five oxides.", "The moment on Ce is the spin alone, without the orbital moment, which opposes the spin and is usually larger."], "caution": "Some of these results are doubtful; see the notes after them.", "structure": {"cell": {"a": 7.158, "b": 12.396, "c": 8.219, "beta": 106.94}, "sites": [["Rb", "2a", 0, 0, 0], ["Rb", "4g", 0, 0.3387, 0], ["Ce", "2d", 0, 0.5, 0.5], ["Sc", "4h", 0, 0.1672, 0.5], ["Se", "4i", 0.209, 0, 0.6908], ["Se", "8j", 0.2419, 0.3226, 0.693]], "relaxed_in": "r²SCAN+rVV10", "starting_structure": "a calculated one from the Alexandria database"}, "values": {"magnetic_order": "ferromagnetic", "kind_of_order_is_decided_in_this_method": false, "net_moment_μB_per_formula_unit": 1.0, "magnetisation_T": 0.033, "site_moments_μB": {"Ce": 1.01}, "list_of_orders": [{"order": "spins opposed in none of the Ce–Ce pairs at 7.16 Å and all at 8.22 Å", "energy_meV_per_magnetic_atom": 0.0}, {"order": "parallel spins", "energy_meV_per_magnetic_atom": 0}, {"order": "spins opposed in 2/3 of the Ce–Ce pairs at 7.16 Å and all at 8.22 Å", "energy_meV_per_magnetic_atom": 0.3}, {"order": "spins opposed in 2/3 of the Ce–Ce pairs at 7.16 Å and none at 8.22 Å", "energy_meV_per_magnetic_atom": 0.3}]}, "ground_state": {"method": "r²SCAN+rVV10", "program": "dft", "energy_above_hull_meV_per_atom": 18}, "notes_on_the_results": {"notes": ["By their coarse meshes of k-points, the list's energies can be several meV off.", "The magnetic order is undecided, since the lowest states are too close to rank with confidence. One of them has opposed spins and no net moment, and the values are for another. The spins lie 7.2 Å or more apart and hardly couple, so they would be paramagnetic at all but the lowest temperatures.", "This is the lowest state found from seven collinear starts. The list's distances and energies, per Ce, are from rougher runs with fewer k-points, on the structure relaxed from parallel spins. With the full k-points, and relaxed only where that promised a gain, the best other state lies within 0.1 meV per Ce of it. The list leaves out the state without moments, which lies at +646."]}}